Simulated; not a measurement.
{"formula": "Ba2Fe2N3", "space_group": "Cmce", "property": "Bader charges", "method": {"name": "r²SCAN, with Bader's analysis of the density", "program": "our DFT code", "known_error": "In our tests on over 100 crystals, our DFT code's and VASP's mean charges of an element differed by 0.01 e in the median, and by about 0.3 e at most, in perchlorates, where our DFT code's match a calculation with all the electrons."}, "notes": ["Sites are numbered by element in the order of the structure's list, and are given only where an element's atoms differ by 0.05 e or more.", "A Bader charge is not an oxidation state: in a salt it's usually smaller, and in an alloy it also counts how the atoms share the space.", "Our own script averages the atoms' charges, and gives any maximum of the density on a bond between two like atoms of a non-metal or metalloid to those atoms.", "Electrons between the atoms, as in an electride, count as an atom's unless the density has a maximum there.", "The remaining notes are on the crystal's structure and ground state.", "r²SCAN can give a metal moments that are too large, or that the real one lacks, and can choose the wrong order.", "r²SCAN puts the magnetic metals Cr, Fe and Co too low in energy beside many of their compounds, so this crystal's energy above the hull may be too high."], "caution": "The crystal's structure or ground state is in some doubt; see the notes after the results.", "values": {"mean_charges_e": {"Ba": 1.36, "Fe": 0.86, "N": -1.48}, "charges_of_unlike_sites_e": {"N1": -1.54, "N2": -1.45}, "mean_basin_volumes_Å3": {"Ba": 25.4, "Fe": 14.7, "N": 15.8}}, "structure": {"cell": {"a": 8.535, "b": 10.407, "c": 5.754}, "sites": [["Ba", "8e", 0.25, 0.1175, 0.25], ["Fe", "8f", 0, 0.1526, 0.8394], ["N", "4a", 0, 0, 0], ["N", "8f", 0, 0.2151, 0.5476]], "relaxed_in": "r²SCAN", "starting_structure": "a calculated one from the Alexandria database"}, "ground_state": {"method": "r²SCAN", "program": "our DFT code", "energy_above_hull_meV_per_atom": 3, "magnetic_order": "antiferromagnetic"}, "notes_on_the_results": {"notes": ["The remaining notes are on the crystal's structure and ground state.", "The crystal's relaxation moved far from the starting structure.", "The crystal's relaxation began in space group P2_1/c with 14 atoms in the primitive cell, and ended within 0.03 Å of the higher symmetry of space group Cmce.", "Without a U, r²SCAN may turn an insulating nitride with moments into a metal: in our tests HSE06 opened a gap of over 0.3 eV in 12 of 40 such metals."]}, "run_times": {"this_property": ["Our DFT code, r²SCAN single point with Bader charges (28 atoms, 192 k-points, spin-polarised): 86 s on 16 vCPUs (AMD EPYC)."]}}